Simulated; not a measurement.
{"formula": "YIr2Si2", "space_group": "P4/nmm", "property": "surface energy and work function", "of": {"face": "(0 0 1)", "terminations": ["Y, with Ir at 1.15 Å beneath it as cut", "Si, with 2 Ir at 1.28 Å beneath it as cut"]}, "method": {"name": "r²SCAN on a slab", "program": "dft", "known_error": "In our r²SCAN tests, work functions were 0.2 eV too low on average and up to 0.7 (37 faces of 16 crystals), and five elements' mean surface energies within 21% of measurement; compounds' are untested."}, "notes": ["The surface stress is rough: in our test on one face of a metal, it went from 0.8 to 1.9 N/m with the mesh and the thickness.", "The cut breaks 23.7 Y–Ir (3.23 Å), 23.7 Y–Si (3.15 Å) and 5.9 Ir–Si (2.36 Å) bonds per nm², for the two new faces together.", "The slab's two sides differ, so its energy and stress are their means, and any pair of numbers is in the order of the terminations.", "The slab is bare and stoichiometric. A learned potential (PET-OMat) chose its cut and starting positions, from which r²SCAN relaxed it, with its middle held. A reconstruction may have been missed, and no other thickness was tried.", "The values leave out spin–orbit coupling.", "The remaining notes are on the crystal's structure and ground state.", "A real form can lie above another if it is made at high pressure or temperature. DFT can also misrank two forms, as r²SCAN puts rutile above anatase, and hcp Co above bcc."], "caution": "The crystal's structure or ground state is in some doubt; see the notes after the results.", "values": {"mean_surface_energy_J_per_m2": 1.84, "work_function_eV": [2.45, 5.07], "mean_tensile_surface_stress_averaged_over_directions_N_per_m": 0.7, "outer_atoms_move_out_from_slab_middle_A": [{"Y": -0.23}, {"Si": -0.13}]}, "structure": {"origin_choice": 2, "cell": {"a": 4.108, "c": 9.819}, "sites": [["Y", "2c", 0.25, 0.25, 0.2541], ["Ir", "2a", 0.75, 0.25, 0], ["Ir", "2c", 0.25, 0.25, 0.6288], ["Si", "2b", 0.75, 0.25, 0.5], ["Si", "2c", 0.25, 0.25, 0.8696]], "relaxed_in": "r²SCAN", "starting_structure": "a measured one from the Crystallography Open Database", "slab": {"atoms": 20, "thickness_A": 19.6, "surface_cell": {"a": 4.11, "b": 4.11, "gamma": 90.0}}}, "ground_state": {"method": "r²SCAN", "program": "dft", "energy_above_hull_meV_per_atom": 28, "magnetic_order": "none"}, "notes_on_the_results": {"notes": ["Another cut of this face gives 1.98 J/m², as the mean of its two sides.", "The remaining notes are on the crystal's structure and ground state.", "The crystal lies 28 meV per atom above another structure of this formula, one from the Materials Project in space group I4/mmm."]}, "run_times": {"this_property": ["The learned potential PET-OMat, first guess at the structure, which DFT may not use (10 atoms): 8 s on 4 vCPUs (Intel Xeon).", "The learned potential PET-OMat, screening and relaxations of candidate slabs, 3 runs (at most 112 atoms): from 25 s (1 face) to 3.6 min (13 faces) on 16 vCPUs (AMD EPYC), summing to 4.8 min.", "r²SCAN relaxation in a fixed cell, 5 runs (cell with vacuum): from 19 s (40 atoms, 49 k-points, 5 steps) to 2.4 min (30 atoms, 36 k-points, 7 steps) on 16 vCPUs, summing to 4.7 min.", "r²SCAN single point, 9 runs: from 11 s (20 atoms, 700 k-points) to 1.7 min (30 atoms, 84 k-points, cell with vacuum) on 16 vCPUs, summing to 6.1 min.", "Together these used 4.2 vCPU-hours.", "These runs were for 5 cuts of its faces together."]}}